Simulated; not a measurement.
{"formula": "Y3GaC", "space_group": "Imma", "property": "relaxed structure and formation energy", "method": {"name": "r²SCAN", "program": "dft", "known_error": "On alloys and other crystals with few anions or none in our tests, it missed measured formation enthalpies by 0.05 eV per atom and volumes by 1.5% on average. Its competing phases and elements may have used any of our builds. Put on one zero, their energies agreed within 0.13 meV per atom in nine of ten, but about one magnetic run in fifty ended in another state."}, "notes": ["A learned potential took the relaxation's first steps, and DFT finished it. No distortion of lower symmetry was looked for, except any that an order of spins or orbitals brings, so the crystal may be unstable against one.", "The hull is built from a list of measured and predicted phases of these elements, in the same method. Most of those were relaxed by a learned potential and then loosely by DFT, which in a few left the potential's cell as it was.", "In our tests the cohesive energies of 22 transition metals missed by 0.4 eV per atom on average, and a compound carries its elements' errors in proportion.", "The states at the Fermi level are averaged over about 0.1 eV.", "A label such as Y1 counts that element's sites, in the structure's order."], "structure": {"cell": {"a": 6.868, "b": 9.672, "c": 6.847}, "sites": [["Y", "4e", 0, 0.25, 0.0572], ["Y", "8g", 0.25, 0.5292, 0.25], ["Ga", "4e", 0, 0.25, 0.5051], ["C", "4a", 0, 0, 0]], "relaxed_in": "r²SCAN", "before_relaxation": {"source": "a guess, made by putting other elements into another crystal's structure, and relaxing or resizing it with learned potentials", "space_group": "Imma", "cell": {"a": 6.858, "b": 9.668, "c": 6.851}, "sites": [["Y", "4e", 0, 0.25, 0.0624], ["Y", "8g", 0.25, 0.5326, 0.25], ["Ga", "4e", 0, 0.25, 0.5068], ["C", "4a", 0, 0, 0]]}}, "values": {"formation_energy_eV_per_atom": -0.612, "energy_above_hull_meV_per_atom": 0, "cohesive_energy_eV_per_atom": 5.17, "band_gap_eV": 0.0, "states_at_fermi_level_per_eV_per_atom": 0.07, "unenhanced_sommerfeld_coefficient_mJ_per_K2_per_mol_of_atoms": 0.16, "density_g_per_cm3": 5.09, "volume_Å3_per_atom": 22.74, "magnetic_order": "none", "dimensions_of_bonding": 3, "is_polar": false, "nearest_neighbours_Å": {"Y–C": 2.44, "Y–Ga": 3.07}, "neighbours": {"Y1": "2 C at 2.45 Å (162° apart), 4 Ga (1 at 3.07, 2 at 3.46 and 1 at 3.78 Å) and 8 Y (4 at 3.45 and 4 at 3.46 Å)", "Y2": "2 C at 2.44 Å (167° apart), 4 Ga (2 at 3.21 and 2 at 3.65 Å) and 8 Y at 3.43 to 3.47 Å", "Ga": "12 Y at 3.07 to 3.78 Å", "C": "6 Y (4 at 2.44 and 2 at 2.45 Å) [CY₆ octahedron]"}, "lowest_mixture_of_other_formulas": [{"formula": "Y2C", "space_group": "R-3m", "share_of_atoms": 0.6, "formation_energy_eV_per_atom": -0.418, "structure_is_from": "the Materials Project"}, {"formula": "YGa", "space_group": "Cmcm", "share_of_atoms": 0.4, "formation_energy_eV_per_atom": -0.764, "structure_is_from": "the Materials Project"}], "energy_above_that_mixture_meV_per_atom": -55}, "notes_on_the_results": {"notes": ["The formation energy is relative to hcp Y (ferromagnetic in r²SCAN, unlike the real metal; the moments lower that metal by about 40 meV per Y atom), α-Ga and graphite.", "Another structure of this formula, one from the Materials Project in space group Pm-3m, lies 8 meV per atom above the crystal.", "The relaxed crystal is itself among the listed phases, one built by analogy with a form of Y₃CdC.", "No lower state came from starting with parallel spins.", "It has no gap, as the valence and conduction bands overlap, by at least 0.38 eV."]}, "run_times": {"relaxation_and_ground_state": ["The learned potential PET-MAD, first guess at the structure, which DFT may not use (10 atoms): 16 s on 4 vCPUs (AMD EPYC).", "r²SCAN single point, 5 runs (10 atoms): from 9 s (5×5×5 k-mesh, light settings) to 21 s (384 k-points) on 4 vCPUs (AMD EPYC), summing to 80 s.", "r²SCAN relaxation (10 atoms, 192 k-points, 5 steps): 10 s on 16 vCPUs (AMD EPYC).", "r²SCAN single point with band energies, 2 runs (10 atoms, 192 k-points): 11 s (bands at 176 k-points) and 18 s (bands at 540 k-points) on 16 vCPUs (AMD EPYC).", "r²SCAN single point with band energies, 2 runs (10 atoms, 192 k-points): 13 s (bands at 27 k-points) and 15 s (bands at 15 k-points) on 4 vCPUs (AMD EPYC).", "Together these used 19 vCPU-minutes."]}}